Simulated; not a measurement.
{"formula": "ZrMo2O8", "space_group": "Pmn2_1", "property": "piezoelectric response", "method": {"name": "r²SCAN, from the Berry phases and stresses of strained cells, the Born charges and the vibrations at Γ, at 0 K", "program": "dft", "known_error": "In our tests of r²SCAN on three crystals like wurtzite, d₃₃ was 2 to 20% from the measured one, and a soft crystal's coefficients, or those whose electrons' and atoms' parts largely cancel, can be much further off."}, "notes": ["The coefficients are the independent ones of one domain, in Voigt's notation, with x along a and y in the plane of a and b. e is for a held strain, and d for a free crystal.", "The remaining notes are on the crystal's structure and ground state.", "A real form can lie above another if it is made at high pressure or temperature. DFT can also misrank two forms, as r²SCAN puts rutile above anatase, and hcp Co above bcc.", "In a wide-gap oxide of Ti, V, Nb, Ta, Mo or W, the gap in r²SCAN is typically 0 to 15% below the measured edge of absorption, by our tests."], "caution": "The crystal's structure or ground state is in some doubt; see the notes after the results.", "values": {"largest_longitudinal_e_C_per_m2": 0.58, "largest_longitudinal_d_pC_per_N": 8.3, "largest_shear_d_pC_per_N": 16.5, "size_of_hydrostatic_d_pC_per_N": 6.8, "largest_longitudinal_g_mV_m_per_N": 70.9, "largest_thickness_coupling_k2_percent": 3.0, "largest_shear_thickness_coupling_k2_percent": 3.7, "largest_clamped_film_e31f_C_per_m2": 0.3, "largest_harvesting_figure_GPa": 0.8, "e_C_per_m2": {"e15": 0.27, "e24": 0.06, "e31": 0.5, "e32": 0.31, "e33": 0.55}, "d_pC_per_N": {"d15": 16.5, "d24": 1.4, "d31": 2.8, "d32": 0.3, "d33": 3.6}, "elastic_constants_GPa": {"C11": 117, "C12": 49.3, "C13": 41.5, "C22": 68.4, "C23": 39.9, "C33": 115, "C44": 40.7, "C55": 16.4, "C66": 28.2}}, "structure": {"cell": {"a": 5.908, "b": 7.34, "c": 9.195}, "sites": [["Zr", "2a", 0, 0.2389, 0], ["Mo", "2a", 0, 0.0781, 0.4012], ["Mo", "2a", 0, 0.5459, 0.6759], ["O", "2a", 0, 0.127, 0.2119], ["O", "2a", 0, 0.2757, 0.4992], ["O", "2a", 0, 0.3495, 0.7952], ["O", "2a", 0, 0.724, 0.7926], ["O", "4b", 0.2433, 0.9454, 0.447], ["O", "4b", 0.2455, 0.4197, 0.0725]], "relaxed_in": "r²SCAN", "starting_structure": "a calculated one from the Materials Project"}, "ground_state": {"method": "r²SCAN", "program": "dft", "energy_above_hull_meV_per_atom": 8, "magnetic_order": "none"}, "notes_on_the_results": {"notes": ["The longitudinal e is largest in size along (x, y, z) = (0.54, 0.00, 0.84), at +0.58 C/m². Of that, +0.27 comes from the electrons with the atoms held, and +0.31 from the atoms' shifts, to which the vibration at 73 cm⁻¹ (46% O, 36% Mo and 19% Zr, by kinetic energy) gives +0.48.", "A plate's most nearly longitudinal thickness vibration has a coupling k² of up to 3.0%, with the plate's normal along (x, y, z) = (0.63, 0.00, 0.78). Along it, the static permittivity with the cell held is 12.6, and the stiffness against stretching is 96 GPa. A shear thickness vibration's k² is up to 3.7%, with the normal along a.", "In a film that its substrate holds in the plane, the transverse coefficient e₃₁,f, which is the charge on its faces for a stretch in the plane, is up to 0.30 C/m² in size, with the film's normal along c. The harvesting figure e₃₁,f²/ε is up to 0.8 GPa, with the normal along c, where the film's relative permittivity is 12.6.", "In size, the largest longitudinal d is 8.3 pC/N, along (x, y, z) = (0.77, 0.00, 0.64). The largest voltage coefficient g of a plate with electrodes on its faces, which is d over the free crystal's permittivity, both along its normal, is 70.9 mV m/N, along (x, y, z) = (0.76, 0.00, 0.65). The largest shear coefficient of any cut is 16.5 pC/N in size, with the field along a, and the shear in a plane that contains the field. The hydrostatic coefficient, which is the polarisation that an equal pressure on all sides gives, is 6.8 pC/N in size. For a field along the polar axis, in whichever sense gives the larger result, the least of the three principal strain coefficients is 0.3 pC/N. That is no further from zero than its error of 0.8 pC/N, so its sign isn't settled.", "The remaining notes are on the crystal's structure and ground state.", "The crystal lies 8 meV per atom above another structure of this formula, a measured one (COD 1540280) in space group C2/c."]}, "run_times": {"this_property": ["r²SCAN DFPT Γ-point phonons, permittivity and Born charges with their ground state (22 atoms, 24 k-points, 96-point k-mesh for the field's response in a reduced basis): 14 min on 16 vCPUs (Intel Xeon).", "r²SCAN single point with Berry-phase polarisation, 7 runs (22 atoms, 60 k-points): 67 s to 3.1 min each on 4 vCPUs, summing to 16 min.", "Together these used 4.7 vCPU-hours."]}}